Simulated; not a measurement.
{"formula": "Ba3SnO", "space_group": "Pm-3m", "property": "electric field gradients and quadrupole couplings", "method": {"name": "r²SCAN+rVV10", "program": "dft", "known_error": "In our tests on 74 crystals, 83 quadrupole couplings of various elements lay typically 10% from the measured ones, and within 25% four times in five, though small ones can be far off."}, "notes": ["The gradients are for atoms at rest. Vzz is the tensor's principal value of largest size. A coupling is the size of eQVzz/h, for the isotope's tabulated quadrupole moment Q (Stone, IAEA, INDC(NDS)-0833, 2021).", "Spin–orbit coupling is left out, which can move the gradients at and beside Sn. In our tests it moved some heavy elements' by next to nothing, and Bi's in Bi₂Se₃ by over half."], "caution": "The crystal's structure or ground state is in some doubt; see the notes after the results.", "values": {"sites": {"Ba": {"Vzz_1e21_V_per_m2": -11.9, "asymmetry": 0.0, "Vzz_axis": "along ⟨100⟩ (towards a neighbouring O)", "isotope": "137Ba", "quadrupole_coupling_size_MHz": 67.7, "highest_NQR_line_MHz": 33.8}, "Sn": {"Vzz_1e21_V_per_m2": 0.0}, "O": {"Vzz_1e21_V_per_m2": 0.0}}}, "structure": {"cell": {"a": 5.436}, "sites": [["Ba", "3c", 0, 0.5, 0.5], ["Sn", "1a", 0, 0, 0], ["O", "1b", 0.5, 0.5, 0.5]], "relaxed_in": "r²SCAN+rVV10", "starting_structure": "a measured one from the Crystallography Open Database"}, "ground_state": {"method": "r²SCAN+rVV10", "program": "dft", "energy_above_hull_meV_per_atom": 0, "magnetic_order": "none"}, "notes_on_the_results": {"notes": ["The remaining notes are on the crystal's structure and ground state.", "The ground state's bands, in r²SCAN+rVV10, touch or overlap only slightly, and that functional can close a real gap."]}, "run_times": {"this_property": ["r²SCAN+rVV10 single point with electric field gradients, 2 runs (5 atoms): 13 s (1,372 k-points) and 14 s (2,916 k-points) on 4 vCPUs (AMD EPYC)."]}}